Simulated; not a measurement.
{"formula": "C18H15BrNO3P", "space_group": "P-1", "property": "relaxed structure and formation energy", "method": {"name": "r²SCAN+rVV10", "program": "dft", "known_error": "On molecular and organic crystals with hydrogen in our tests, none with a Hubbard U, it put 14 formation energies 0.1 eV per atom below their measured enthalpies, and made volumes 5% too small, on average. Its competing phases and elements may have used any of our builds. Put on one zero, their energies agreed within 0.13 meV per atom in nine of ten, but about one magnetic run in fifty ended in another state."}, "notes": ["The hull is built from a list of measured and predicted phases of these elements, in the same method. Most of those were relaxed by a learned potential and then loosely by DFT, which in a few left the potential's cell as it was.", "The formation energy leaves out zero-point energy, which matters with so much hydrogen, and in our tests those of compounds rich in N–H bonds lay 0.06 to 0.19 eV per atom below their measured enthalpies.", "The cohesive energy is relative to free atoms, and not to free molecules.", "An organic compound can lie far above the hull and still keep, since its bonds change only over high barriers.", "The groups are judged by their atoms' distances, and leave out bonds to metals.", "A label such as C1 counts that element's sites, in the structure's order.", "Our list of phases has no other structure of this formula, so none was compared.", "In a crystal of molecules, the gap in r²SCAN+rVV10 was typically 35 to 45% narrower than by G₀W₀ in our tests."], "values": {"formation_energy_eV_per_atom": -0.204, "energy_above_hull_meV_per_atom": 218, "cohesive_energy_eV_per_atom": 5.13, "band_gap_eV": 3.94, "gap_is_direct": false, "least_direct_gap_eV": 3.96, "density_g_per_cm3": 1.59, "volume_Å3_per_atom": 10.85, "magnetic_order": "none", "covalent_groups_of_non_metals_per_formula_unit": {"C18H15BrNO3P": 1}, "dimensions_of_bonding": 0, "is_polar": false, "nearest_neighbours_Å": {"H–N": 1.02, "C–H": 1.08, "C–C": 1.38, "C–O": 1.4, "P–O": 1.47, "C–Br": 1.9}, "neighbours": {"C1, C3, C4, C5, C6, C7, C8, C9, C11, C12, C13, C15, C16 and C17": "1 H at 1.08 Å and 2 C at 1.38 to 1.40 Å (C–C–C 118 to 122°)", "C2": "2 C at 1.38 and 1.39 Å (122° apart) and 1 Br at 1.90 Å", "C10": "2 C at 1.40 Å and 1 N at 1.40 Å", "C14 and C18": "2 C at 1.39 Å and 1 O at 1.40 to 1.41 Å", "H1, H2, H3, H4, H5, H6, H7, H8, H9, H10, H11, H12, H14 and H15": "1 C at 1.08 Å", "H13": "1 N at 1.02 Å, facing 1 O at 1.83 Å (N–H···O 161°)", "P": "3 O (1 at 1.47, 1 at 1.58 and 1 at 1.59 Å) and 1 N at 1.64 Å", "O1": "1 P at 1.47 Å", "O2 and O3": "1 C at 1.40 to 1.41 Å and 1 P at 1.58 to 1.59 Å (C–O–P 119 to 124°)", "N": "1 H at 1.02 Å, 1 C at 1.40 Å and 1 P at 1.64 Å (C–N–P 129°)", "Br": "1 C at 1.90 Å"}, "lowest_mixture_of_other_formulas": [{"formula": "C", "share_of_atoms": 0.397}, {"formula": "CH5PO3", "space_group": "P2_1/c", "share_of_atoms": 0.256, "formation_energy_eV_per_atom": -1.091, "structure_is_from": "the Materials Project"}, {"formula": "CH4", "space_group": "I-43m", "share_of_atoms": 0.192, "formation_energy_eV_per_atom": -0.258, "structure_is_from": "the Materials Project"}, {"formula": "NH4Br", "space_group": "P-43m", "share_of_atoms": 0.154, "formation_energy_eV_per_atom": -0.6, "structure_is_from": "the Materials Project"}], "energy_above_that_mixture_meV_per_atom": 218}, "structure": {"cell": {"a": 9.916, "b": 10.205, "c": 10.377, "alpha": 107.61, "beta": 96.09, "gamma": 117.84}, "sites": [["C", "2i", -0.0096, 0.3197, 0.0605], ["C", "2i", 0.0106, 0.39, 0.2039], ["C", "2i", 0.0648, 0.1944, 0.6314], ["C", "2i", 0.1052, 0.4074, 0.0049], ["C", "2i", 0.1406, 0.5413, 0.2916], ["C", "2i", 0.1465, 0.3507, 0.6363], ["C", "2i", 0.1471, 0.135, 0.6869], ["C", "2i", 0.2368, 0.5597, 0.0893], ["C", "2i", 0.2508, 0.2231, 0.2282], ["C", "2i", 0.2556, 0.6271, 0.2338], ["C", "2i", 0.2758, 0.1717, 0.333], ["C", "2i", 0.2963, 0.1822, 0.107], ["C", "2i", 0.3108, 0.4496, 0.6987], ["C", "2i", 0.3111, 0.2349, 0.7462], ["C", "2i", 0.3459, 0.0795, 0.3181], ["C", "2i", 0.3687, 0.0925, 0.0914], ["C", "2i", 0.3947, 0.392, 0.7545], ["C", "2i", 0.3923, 0.0421, 0.1972], ["H", "2i", 0.0634, 0.8815, 0.416], ["H", "2i", 0.1109, 0.7999, 1.0053], ["H", "2i", 0.0821, 0.3954, 0.5916], ["H", "2i", 0.0913, 0.3564, 0.8929], ["H", "2i", 0.0865, 0.0139, 0.6847], ["H", "2i", 0.1559, 0.5924, 0.404], ["H", "2i", 0.196, 0.2944, 0.2406], ["H", "2i", 0.2407, 0.2029, 0.4277], ["H", "2i", 0.2756, 0.2203, 0.024], ["H", "2i", 0.3233, 0.6248, 0.0419], ["H", "2i", 0.3746, 0.5719, 0.7039], ["H", "2i", 0.3613, 0.0377, 0.3995], ["H", "2i", 0.379, 0.8231, 0.4259], ["H", "2i", 0.4055, 0.06, -0.0016], ["H", "2i", 0.5226, 0.4669, 0.803], ["P", "2i", 0.4667, 0.0888, 0.7097], ["O", "2i", 0.353, 0.9466, 0.5791], ["O", "2i", 0.3946, 0.1767, 0.8049], ["O", "2i", 0.4617, 0.9488, 0.1718], ["N", "2i", 0.3881, 0.7775, 0.3269], ["Br", "2i", 0.1387, 0.7298, 0.7139]], "relaxed_in": "r²SCAN+rVV10", "before_relaxation": {"source": "a measured one from the Crystallography Open Database", "space_group": "P-1", "cell": {"a": 10.184, "b": 10.274, "c": 10.712, "alpha": 108.3, "beta": 94.31, "gamma": 118.08}, "sites": [["C", "2i", 0.0052, 0.3336, 0.0718], ["C", "2i", 0.0239, 0.4012, 0.2105], ["C", "2i", 0.078, 0.1905, 0.6424], ["C", "2i", 0.1151, 0.4201, 0.0164], ["C", "2i", 0.1495, 0.5509, 0.2936], ["C", "2i", 0.1551, 0.3439, 0.6484], ["C", "2i", 0.1584, 0.1312, 0.6925], ["C", "2i", 0.2427, 0.5713, 0.0969], ["C", "2i", 0.2506, 0.2137, 0.2194], ["C", "2i", 0.2601, 0.6365, 0.2361], ["C", "2i", 0.2836, 0.179, 0.3259], ["C", "2i", 0.2902, 0.1637, 0.1026], ["C", "2i", 0.3114, 0.4412, 0.7044], ["C", "2i", 0.3145, 0.2292, 0.7462], ["C", "2i", 0.358, 0.0951, 0.3176], ["C", "2i", 0.3648, 0.0803, 0.0919], ["C", "2i", 0.3928, 0.3836, 0.7545], ["C", "2i", 0.3986, 0.0471, 0.1995], ["H", "2i", 0.0283, 0.8744, 0.3951], ["H", "2i", 0.0795, 0.7677, 0.9826], ["H", "2i", 0.1009, 0.3825, 0.614], ["H", "2i", 0.1039, 0.3766, 0.9232], ["H", "2i", 0.1069, 0.0273, 0.6894], ["H", "2i", 0.16, 0.5938, 0.3868], ["H", "2i", 0.2012, 0.2712, 0.2262], ["H", "2i", 0.2557, 0.2123, 0.4053], ["H", "2i", 0.2665, 0.1863, 0.0295], ["H", "2i", 0.3159, 0.6283, 0.0577], ["H", "2i", 0.3628, 0.5457, 0.7087], ["H", "2i", 0.3803, 0.0714, 0.3905], ["H", "2i", 0.382, 0.829, 0.4082], ["H", "2i", 0.3919, 0.0468, 0.0121], ["H", "2i", 0.4989, 0.449, 0.7932], ["P", "2i", 0.4659, 0.0818, 0.7079], ["O", "2i", 0.3576, 0.9447, 0.582], ["O", "2i", 0.3971, 0.1719, 0.8015], ["O", "2i", 0.4737, 0.9605, 0.1797], ["N", "2i", 0.3881, 0.7876, 0.3259], ["Br", "2i", 0.1227, 0.7172, 0.7082]]}}, "measured": ["Measured at an unlisted temperature: a = 10.184 Å, b = 10.274 Å, c = 10.712 Å, α = 108.30°, β = 94.31° and γ = 118.08° (Tarahhomi et al., Acta Crystallographica B, 2013; COD 2105473). The relaxed volume is 6.5% smaller. In the measured cell, the relaxed fractional coordinates put every atom but H within 0.20 Å of its measured place, and every H within 0.39 Å. A measured place of H is often rough, above all where it was found with X-rays, which hardly see H and put it too near the atom that it is bonded to."], "notes_on_the_results": {"notes": ["DFT reaches this structure both by itself and after a learned potential has taken the relaxation's first steps. No distortion of lower symmetry was looked for, except any that an order of spins or orbitals brings, so the crystal may be unstable against one.", "Its volume ends 7% smaller than in the measured structure from which it began. The calculation leaves out thermal and zero-point expansion.", "The strongest bonds, judged by their lengths, form separate C₁₈H₁₅PO₃NBr groups, and the shortest contact between those is H–O at 1.83 Å. Between atoms other than H it is O–N at 2.82 Å.", "The formation energy is relative to graphite, H₂ molecules, black P (measured enthalpies usually start from red P or else from white P, which lies higher), O₂ molecules, N₂ molecules and solid Br₂.", "No moments survive from a start with parallel spins.", "The band gap is indirect, from the zone-boundary point k = (0, 0.5, 0) to a point near k = (0.1, 0.24, 0.35). At their nearest, the two edges' k-points lie 0.24 Å⁻¹ apart. The least direct gap lies at a point near k = (0.03, 0.33, 0.27). Here k is in the reciprocal axes of the conventional cell."]}, "run_times": {"relaxation_and_ground_state": ["The learned potential PET-MAD, first guess at the structure, which DFT may not use (78 atoms): 59 s on 4 vCPUs (AMD EPYC).", "r²SCAN+rVV10 single point, 2 runs (78 atoms, spin-polarised): 17 s (18 k-points) and 19 s (12 k-points) on 16 vCPUs (AMD EPYC).", "r²SCAN+rVV10 relaxation, 5 runs (78 atoms): from 17 s (8 k-points, 9 steps) to 38 s (12 k-points, 12 steps) on 16 vCPUs, summing to 2.2 min.", "r²SCAN+rVV10 single point with band energies, 3 runs (78 atoms, 18 k-points): from 27 s (bands at 68 k-points) to 59 s (bands at 45 k-points) on 16 vCPUs, summing to 2.2 min.", "Together these used 84 vCPU-minutes."]}}